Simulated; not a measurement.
{"formula": "TlThCl5", "space_group": "Immm", "property": "Bader charges", "method": {"name": "r²SCAN+rVV10, with Bader's analysis of the density", "program": "our DFT code", "known_error": "In our tests on over 100 crystals, our DFT code's and VASP's mean charges of an element differed by 0.01 e in the median, and by about 0.3 e at most, in perchlorates, where our DFT code's match a calculation with all the electrons."}, "notes": ["A Bader charge is not an oxidation state: in a salt it's usually smaller, and in an alloy it also counts how the atoms share the space.", "Our own script averages the atoms' charges, and gives any maximum of the density on a bond between two like atoms of a non-metal or metalloid to those atoms.", "The values leave out spin–orbit coupling.", "The remaining notes are on the crystal's structure and ground state.", "Without spin–orbit coupling, the gap in r²SCAN+rVV10 of a halide of Tl or Pb is typically about 10% too narrow.", "With spin–orbit coupling a gap in r²SCAN+rVV10 is usually too narrow, so it needn't be nearer the real one than the gap without."], "values": {"mean_charges_e": {"Tl": 0.81, "Th": 2.62, "Cl": -0.69}, "mean_basin_volumes_Å3": {"Tl": 34.1, "Th": 20.2, "Cl": 35.5}}, "structure": {"cell": {"a": 5.532, "b": 8.813, "c": 11.481}, "sites": [["Tl", "2a", 0, 0, 0], ["Th", "2c", 0.5, 0.5, 0], ["Cl", "2d", 0.5, 0, 0.5], ["Cl", "4h", 0, 0.3018, 0.5], ["Cl", "4i", 0, 0, 0.2708]], "relaxed_in": "r²SCAN+rVV10", "starting_structure": "a calculated one from the Alexandria database"}, "ground_state": {"method": "r²SCAN+rVV10", "program": "our DFT code", "energy_above_hull_meV_per_atom": 151, "magnetic_order": "none"}, "notes_on_the_results": {"notes": ["The basins leave out 17% of the cell, where the density is under 0.001 electrons per bohr³."]}, "run_times": {"this_property": ["Our DFT code, r²SCAN+rVV10 single point with Bader charges (7 atoms, 192 k-points): 36 s on 4 vCPUs (Intel Xeon)."]}}